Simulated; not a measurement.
{"formula": "HfSnGe2O7", "space_group": "C2", "property": "electric field gradients and quadrupole couplings", "method": {"name": "r²SCAN", "program": "dft", "known_error": "In our tests on 74 crystals, 83 quadrupole couplings of various elements lay typically 10% from the measured ones, and within 25% four times in five, though small ones can be far off."}, "notes": ["The gradients are for atoms at rest. Vzz is the tensor's principal value of largest size. A coupling is the size of eQVzz/h, for the isotope's tabulated quadrupole moment Q (Stone, IAEA, INDC(NDS)-0833, 2021). A site's number counts its element's sites in the structure's order.", "Spin–orbit coupling is left out, which can move the gradients at and beside Hf and Sn. In our tests it moved some heavy elements' by next to nothing, and Bi's in Bi₂Se₃ by over half.", "The remaining notes are on the crystal's structure and ground state.", "The gap in r²SCAN is typically 20 to 30% too narrow, by our tests."], "values": {"sites": {"Hf": {"Vzz_1e21_V_per_m2": -18.5, "asymmetry": 0.08, "isotope": "177Hf", "quadrupole_coupling_size_MHz": 1509, "highest_NQR_line_MHz": 323}, "Sn": {"Vzz_1e21_V_per_m2": 15.6, "asymmetry": 0.64}, "Ge": {"Vzz_1e21_V_per_m2": 4.52, "asymmetry": 0.38, "isotope": "73Ge", "quadrupole_coupling_size_MHz": 21.4, "highest_NQR_line_MHz": 3.52}, "O1": {"Vzz_1e21_V_per_m2": 12.1, "asymmetry": 0.41, "Vzz_axis": "at 19° to its shortest bond (to Ge)", "isotope": "17O", "quadrupole_coupling_size_MHz": 7.47, "highest_NQR_line_MHz": 2.18}, "O2": {"Vzz_1e21_V_per_m2": 9.81, "asymmetry": 0.65, "Vzz_axis": "towards a neighbouring Ge", "isotope": "17O", "quadrupole_coupling_size_MHz": 6.07, "highest_NQR_line_MHz": 1.7}, "O3": {"Vzz_1e21_V_per_m2": 9.23, "asymmetry": 0.35, "Vzz_axis": "towards a neighbouring Ge", "isotope": "17O", "quadrupole_coupling_size_MHz": 5.71, "highest_NQR_line_MHz": 1.67}, "O4": {"Vzz_1e21_V_per_m2": 9.07, "asymmetry": 0.1, "Vzz_axis": "towards a neighbouring Ge", "isotope": "17O", "quadrupole_coupling_size_MHz": 5.62, "highest_NQR_line_MHz": 1.68}}}, "structure": {"cell": {"a": 7.192, "b": 8.66, "c": 4.863, "beta": 100.42}, "sites": [["Hf", "2a", 0, 0, 0], ["Sn", "2a", 0, 0.4011, 0], ["Ge", "4c", 0.2193, 0.6819, 0.4315], ["O", "2b", 0, 0.6144, 0.5], ["O", "4c", 0.1253, 0.1972, 0.2472], ["O", "4c", 0.1869, 0.8484, 0.2246], ["O", "4c", 0.1981, 0.0314, 0.7528]], "relaxed_in": "r²SCAN", "starting_structure": "a calculated one from the Open Quantum Materials Database"}, "ground_state": {"method": "r²SCAN", "program": "dft", "energy_above_hull_meV_per_atom": 90, "magnetic_order": "none"}, "notes_on_the_results": {"notes": ["By Löwdin's projections, O1's p orbital along the axis of Vzz holds 1.49 electrons, and the two across it 1.80 each on average; O2's p orbital along the axis of Vzz holds 1.53 electrons, and the two across it 1.77 each on average; O3's p orbital along the axis of Vzz holds 1.53 electrons, and the two across it 1.76 each on average. These counts move charge from anions to cations, so they compare only between sites with like neighbours, and to about 0.03 electron. In our tests such counts followed large changes of a gradient, but not always those of about 10%."]}, "run_times": {"this_property": ["r²SCAN single point with electric field gradients (11 atoms, 288 k-points): 26 s on 4 vCPUs (AMD EPYC).", "r²SCAN single point (11 atoms, 288 k-points): 24 s on 4 vCPUs (AMD EPYC).", "Together these used 3.3 vCPU-minutes."]}}